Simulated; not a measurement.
{"step": "CCHCHCHO* + O* → CCHCCHO* + OH*", "face": "Mo(321)", "about": "Part of a network of reactions for the thermal atomic layer deposition of Mo on itself. The slab was cut from the crystal at rev-vdW-DF2's lattice (a = 3.149 Å), and is 8.2 Å thick, with its lowest 45% of atoms held. It has narrow (110) terraces, between close-packed steps. In rev-vdW-DF2's tests of this slab with Cl, CO and an adatom, a finer k-mesh than the energies' moved an energy of adsorption by up to 0.02 eV (0.9%), a wider cell (where the site was the same) by 0.010 eV (0.5%), and more held layers by 0.007 eV (0.4%), where the percentages are of those energies' mean size.", "method": "Plane-wave PAW DFT in our DFT code. rev-vdW-DF2 made the structures and vibrations, from starts that learned potentials proposed, and r²SCAN+rVV10, optB88-vdW and RPBE are single points on those structures. optB88-vdW is close kin to rev-vdW-DF2, so their agreement shows little, and RPBE has no dispersion, so it binds large fragments too weakly. A star marks what is adsorbed. Each fragment is alone in its cell on a clean face, where a film that grows is crowded and rough. Energies are electronic, with no zero-point energy unless they say so. The slab is Mo66, with its lowest 30 atoms held, in a cell of 1.11 nm² by 25 Å, with a dipole correction. Its k-mesh is 2×2 shifted for structures and 3×3 for energies, which are extrapolated from a Gaussian smearing of 0.2 eV. Each energy had a search for lower electronic states. rev-vdW-DF2's also tested for a magnet, and the other methods have spin only where it found one. Wavenumbers are with the slab held still, so by the reduced mass the stretch of a bond to one of its atoms is too low, by up to about half where that atom is much the lighter. Reactants and products are each at their lowest found, and apart, from runs that aren't among those timed here. Atoms count as bonded within 1.22 times the sum of their covalent radii plus 0.1 Å, and hollows of different stacking aren't told apart.", "search": "The learned potential PET-MAD began 18 scans and 40 guesses with the bonds half made, and refined the lowest, which it also tried at 24 other places. Another learned potential climbed from 32 copies of the lowest tops. DFT tried 4 of the lowest paths, and a lower one may exist. Moves between sites and conformers are taken to be faster than the step. One calculator jumped between all these structures, which is the likely cause of any warning on its trajectory's energy.", "known_errors": ["Against 15 barriers of small molecules on Ru, Rh, Ir and NiAl, derived from measurements (three are those of functionals that match molecular beams, one of them RPBE), the mean absolute error was 0.41 eV (46% of the mean size) in rev-vdW-DF2, 0.50 (55%) in r²SCAN+rVV10, 0.35 (39%) in optB88-vdW and 0.16 (18%) in RPBE. On average rev-vdW-DF2 put the 7 from the gas 0.56 eV (77%) too low, the 5 splittings on the surface 0.29 eV (31%) too low and the 3 recombinations 0.28 eV (22%) too high. In rev-vdW-DF2, 29 differences between them of over 0.2 eV (0.87 on average) were 58% off, and 86% had the right sign. So rev-vdW-DF2 missed our pass mark (0.2 eV and 25%, with differences under 50% off and 85% right in sign). RPBE met it. Trends between faces are barely tested. No measured case had a halogen, a precursor or a large ligand, or was on Mo or a silicide.", "A random 162 steps were searched again on PET-MAD alone, about three times as hard and from another seed. In rev-vdW-DF2 its top was over 0.1 eV lower (about 14% of a typical barrier) in 24, and that much higher in 11. Only 10 of the lower ones were converged saddles that lead to the products, and those were at most 0.5 eV lower.", "As a test of the program alone, VASP made r²SCAN+rVV10 single points on the same structures for 1099 steps of smaller fragments without spin. Its barriers differed from our DFT code's by a mean 0.004 eV (0.6% of their mean size), and by at most 0.03."], "outcome": "The top is a saddle that was converged on DFT's forces, with a negative curvature along its mode. DFT relaxations from its two sides gave the structures before and after it. Those could stop at 0.05 eV/Å, so either may be a shelf and no true minimum.", "top_above_the_reactants_eV": {"rev-vdW-DF2": 1.71, "r²SCAN+rVV10": 1.82, "optB88-vdW": 1.75, "RPBE": 1.7, "range": "0.12 eV, 7% of their mean size (0.11 eV without RPBE)"}, "reaction_energy_eV": {"rev-vdW-DF2": 0.33, "r²SCAN+rVV10": 0.4, "optB88-vdW": 0.3, "RPBE": -0.08, "range": "0.48 eV, 173% of their mean size (0.10 eV without RPBE)", "signs": "differ, but only by RPBE's"}, "rates": {"about": "By transition-state theory, at kT/h over the highest in free energy of the top and the two sides, with no tunnelling, diffusion or count of equivalent paths. Where two fragments meet, a constant is per site, and is to be multiplied by both coverages. The adsorbate's atoms vibrate harmonically on a rigid slab, with imaginary modes and those under 50 cm⁻¹ raised to that, which understates the entropy of what is loosely bound.", "°C": [200, 300, 400], "forward": {"rev-vdW-DF2_zero_point_change_to_the_top_eV": -0.16, "rev-vdW-DF2_prefactor_over_the_top_at_300_°C_per_s": "7.1e+12", "log10_rate_constant_per_s": {"rev-vdW-DF2": [-3.7, -0.8, 1.3], "r²SCAN+rVV10": [-4.9, -1.8, 0.4], "optB88-vdW": [-4.1, -1.1, 1.0], "RPBE": [-3.6, -0.7, 1.4], "range": [1.3, 1.1, 1.0], "range_without_RPBE": [1.2, 1.0, 0.9]}}, "backward": {"rev-vdW-DF2_zero_point_change_to_the_top_eV": -0.16, "rev-vdW-DF2_prefactor_over_the_top_at_300_°C_per_s": "2.5e+12", "log10_rate_constant_per_s": {"rev-vdW-DF2": [-0.6, 1.7, 3.3], "r²SCAN+rVV10": [-1.1, 1.3, 2.9], "optB88-vdW": [-1.3, 1.1, 2.7], "RPBE": [-4.8, -1.8, 0.3], "range": [4.2, 3.5, 3.0], "range_without_RPBE": [0.7, 0.6, 0.6]}}}, "in_rev-vdW-DF2": {"apart": {"CCHCHCHO*": "C to 3 Mo (×2); C to 2 Mo; C to 1 Mo; O to 3 Mo", "O*": "O to 3 Mo", "CCHCCHO*": "C to 4 Mo; C to 1 Mo (×2); C to 3 Mo; O to 2 Mo", "OH*": "O to 2 Mo"}, "along_the_path": {"before": {"eV_against_the_top_on_the_structures_mesh": -1.6, "parting_C4–H5_Å": 1.09, "forming_H5–O9_Å": 2.94, "bonded": "C to 3 Mo (×2); C to 2 Mo; C to 1 Mo; O to 3 Mo; O to 2 Mo"}, "top": {"eV_against_the_top_on_the_structures_mesh": 0.0, "parting_C4–H5_Å": 1.59, "forming_H5–O9_Å": 1.16, "bonded": "C to 3 Mo (×3); C to 1 Mo; O to 3 Mo; O to 2 Mo"}, "after": {"eV_against_the_top_on_the_structures_mesh": -0.19, "parting_C4–H5_Å": 2.69, "forming_H5–O9_Å": 0.98, "bonded": "C to 3 Mo (×2); C to 2 Mo; C to 1 Mo; O to 3 Mo; O to 2 Mo"}}, "at_the_top": {"bonds_to_the_slab_Å": {"C1–Mo(s)": [2.07, 2.09, 2.21], "C2–Mo(s)": [2.46, 2.57, 2.66], "C4–Mo(s)": [2.13], "C6–Mo(s)": [2.43, 2.67, 2.68], "O8–Mo(s)": [2.19, 2.21, 2.23], "O9–Mo(s)": [2.07, 2.07]}, "own_bonds_Å": {"C1–C2": 1.45, "C2–H3": 1.14, "C2–C4": 1.46, "C4–C6": 1.43, "C6–H7": 1.11, "C6–O8": 1.45, "H5–O9": 1.16}, "bader_charge_e": -2.92, "bader_charges_e": {"C1": -0.81, "C2": -0.22, "H3": -0.02, "C4": -0.34, "H5": 0.49, "C6": 0.15, "H7": 0.05, "O8": -1.09, "O9": -1.13}, "work_function_eV": {"clean": 4.45, "with_it": 4.65}, "d_band_centre_of_the_bonded_atoms_when_clean_eV": -0.18, "largest_move_of_a_slab_atom_Å": 0.17, "wavenumbers_cm-1": "1123i 202 218 275 293 307 329 370 380 448 473 508 525 574 655 762 853 921 957 1093 1157 1195 1211 1238 1299 2568 2864", "structure_Å": "C1 0.00 0.00 0.60; C2 0.85 1.15 0.88; H3 1.90 0.89 1.22; C4 0.41 2.47 1.30; H5 1.61 3.45 1.63; C6 -0.91 2.93 0.96; H7 -1.29 3.85 1.46; O8 -2.01 2.03 0.72; O9 2.52 4.16 1.50; Mo(s) 0.08 0.61 -1.52; Mo(s) 0.02 -1.98 0.00; Mo(s) -2.01 -0.04 0.03; Mo(s) 0.86 3.02 -0.71; Mo(s) 2.98 1.19 -0.72; Mo(s) -1.99 2.53 -1.45; Mo(s) -1.02 5.00 -0.72; Mo(s) -4.11 1.83 0.07; Mo(s) 1.91 5.51 0.05; Mo(s) 3.88 3.53 0.08"}}, "run_times": ["a search for a fragment's poses with the learned potential PET-MAD (74 atoms): 383 s on 16 vCPUs (AMD EPYC).", "a search for a step's saddles with the learned potential PET-MAD (75 atoms): 809 s on 16 vCPUs (Intel Xeon).", "rev-vdW-DF2 search for a saddle and its ends in our DFT code, with the learned potential PET-MAD choosing the steps, 2 runs (75 atoms): 347 to 3,754 s each on 16 vCPUs (AMD EPYC, Intel Xeon).", "rev-vdW-DF2 relaxation of a slab in our DFT code (66 atoms): 29 s on 16 vCPUs (AMD EPYC).", "rev-vdW-DF2 single point on a slab in our DFT code, with a search for lower electronic states, 3 runs (66 to 75 atoms): 16 to 613 s each on 16 vCPUs (AMD EPYC, Intel Xeon).", "r²SCAN+rVV10 single point on a slab in our DFT code, with a search for lower electronic states, 2 runs (66 to 75 atoms): 117 to 577 s each on 16 vCPUs (AMD EPYC, Intel Xeon).", "optB88-vdW single point on a slab in our DFT code, with a search for lower electronic states, 2 runs (66 to 75 atoms): 36 to 182 s each on 16 vCPUs (AMD EPYC, Intel Xeon).", "RPBE single point on a slab in our DFT code, with a search for lower electronic states, 2 runs (66 to 75 atoms): 34 to 62 s each on 16 vCPUs (AMD EPYC, Intel Xeon).", "searches for saddles and their ends with a learned potential, and not DFT (75 atoms): 30 s on one shared H100.", "rev-vdW-DF2 force constants of an adsorbate by finite differences in our DFT code, 2 runs (75 atoms): 461 to 728 s each on 16 vCPUs (AMD EPYC)."]}